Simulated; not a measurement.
{"formula": "CsRbGeSe2S", "space_group": "C2/m", "property": "orbital make-up of the electronic states", "method": {"name": "r²SCAN+rVV10, with Löwdin's projections of the states", "program": "our DFT code", "known_error": "In our tests on 61 crystals, our DFT code and VASP agreed within 0.05 eV on a centre and 1 point on a share nine times in ten, but another choice of orbitals often changes a share by 10 to 60% of itself, and typically moves a centre by 0.1 eV, or by 0.3 for an early metal's d and 0.7 for a metal's p."}, "notes": ["Our DFT code projects the states on free atoms' orbitals, made orthogonal by Löwdin's method, and our own script averages over energy, so counts and shares are approximate.", "A shell's centre is the mean energy of the middle 80% of its filled states, over all its element's atoms, and its marks are the means around their 10% and 90% points. Its count includes its share of the bonds, so a formally empty shell has one too.", "Energies are from the valence-band top, and states are counted down to −17 eV. A shell may have gaps between its marks, so its centre is a mean and needn't be a level. Weight in a distant band can pull a mark far out, and the centre too.", "The shares of the highest filled and the lowest empty state are means over any states that are degenerate with them. Those within 0.3 eV can differ, since a flatter band nearby can outweigh that state.", "The rest of the states lies in shells that aren't named, such as most elements' outer s, or in no orbital, as between the atoms. Most metals' empty p shells aren't projected on, so their neighbours' counts and shares take in part of that weight.", "The empty d shell of Cs isn't projected on, so the other atoms' shares take in part of that weight.", "These states are calculated without spin–orbit coupling, which would split Cs 5p, Rb 4p and Se 4p.", "The remaining notes are on the crystal's structure and ground state.", "The gap in r²SCAN+rVV10 is typically 20 to 30% too narrow, by our tests."], "structure": {"cell": {"a": 14.084, "b": 7.149, "c": 10.221, "beta": 127.2}, "sites": [["Cs", "4i", 0.2087, 0, 0.8248], ["Rb", "4i", 0.4188, 0, 0.6478], ["Ge", "4i", 0.1171, 0, 0.1833], ["Se", "4i", 0.1107, 0, 0.4019], ["Se", "4i", 0.3028, 0, 0.2431], ["S", "4g", 0, 0.2354, 0]], "relaxed_in": "r²SCAN+rVV10", "starting_structure": "a calculated one from the Open Quantum Materials Database"}, "values": {"filled_shells": {"Cs 5p": {"electrons_per_atom": 6.0, "centre_eV": -7.65, "lower_mark_eV": -7.8, "upper_mark_eV": -7.4}, "Rb 4p": {"electrons_per_atom": 6.0, "centre_eV": -10.18, "lower_mark_eV": -10.3, "upper_mark_eV": -10.1}, "Ge 4s": {"electrons_per_atom": 1.2, "centre_eV": -9.32, "lower_mark_eV": -14.1, "upper_mark_eV": -6.3}, "Ge 4p": {"electrons_per_atom": 2.2, "centre_eV": null, "lower_mark_eV": null, "upper_mark_eV": -2.3}, "Se 4p": {"electrons_per_atom": 4.9, "centre_eV": -0.98, "lower_mark_eV": -3.8, "upper_mark_eV": -0.2}, "S 3p": {"electrons_per_atom": 4.7, "centre_eV": -2.39, "lower_mark_eV": -5.6, "upper_mark_eV": -0.6}}, "shares_within_0.3_eV_of_the_valence_band_top_percent": {"Se 4p": 87, "S 3p": 9, "the rest": 3}, "shares_within_0.3_eV_of_the_conduction_band_bottom_percent": {"Ge 4s": 29, "S 3p": 26, "Se 4p": 21, "Ge 4p": 7, "the rest": 16}, "shares_of_the_highest_filled_state_percent": {"Se 4p": 85, "S 3p": 12, "the rest": 3}, "shares_of_the_lowest_empty_state_percent": {"Ge 4s": 29, "S 3p": 26, "Se 4p": 15, "Ge 4p": 9, "the rest": 21}}, "ground_state": {"method": "r²SCAN+rVV10", "program": "our DFT code", "energy_above_hull_meV_per_atom": 1, "magnetic_order": "none"}, "notes_on_the_results": {"notes": ["Part of Ge 4p lies far down, among the s bands, which pull its lower mark down to −12.2 eV, and can pull its centre too, which comes out at −5.47 eV, so neither is given as a value.", "The highest energy at which Cs 5p holds most of the states is −7.49 eV, and the next band begins 0.05 eV above that. The highest energy at which Rb 4p holds most of the states is −10.04 eV, and the next band begins 2.10 eV above that."]}, "run_times": {"this_property": ["Our DFT code, r²SCAN+rVV10 single point with density of states (12 atoms, 4×4×4 k-mesh, 9×9×9 k-mesh for the density of states): 67 s on 16 vCPUs (Intel Xeon)."]}}